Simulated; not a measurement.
{"formula": "BaSrBr2F2", "space_group": "P4mm", "property": "effective masses", "method": {"name": "r²SCAN without spin–orbit coupling or phonons, as the bare bands' conductivity masses, averaged over each edge's carriers at 300 K", "program": "The DFT code and BoltzTraP2 26.3.1", "known_error": "We have no test on bands as narrow as its holes', whose masses depend strongly on the functional, and whose real carriers often hop as small polarons, while in our tests the electrons' masses of 12 semiconductors were 8% off HSE06's."}, "notes": ["A carrier's mass is the harmonic mean over directions.", "The distance to the next band is the least at one k-point, among the states within 0.1 eV of the edge.", "Spin–orbit coupling splits a degenerate valence top, and can make the holes' density-of-states mass lighter.", "The remaining notes are on the crystal's structure and ground state.", "The gap of a halide in r²SCAN is typically 25 to 35% too narrow, by our tests."], "values": {"electron_mass_mₑ": 0.56, "electron_masses_by_direction_mₑ": {"in the ab plane": 0.44, "along c": 1.2}, "electron_density_of_states_mass_mₑ": 0.61, "effective_density_of_conduction_states_at_300_K_per_cm3": 1.2e+19, "conduction_bottom_at": "Γ", "distance_to_the_next_conduction_band_eV": 0.45, "hole_mass_mₑ": 3.7, "hole_masses_by_direction_mₑ": {"in the ab plane": 2.9, "along c": 8.7}, "hole_density_of_states_mass_mₑ": 5.8, "effective_density_of_valence_states_at_300_K_per_cm3": 3.5e+20, "valence_top_at": "Γ", "distance_to_the_next_valence_band_eV": 0.0}, "structure": {"cell": {"a": 4.376, "c": 7.432}, "sites": [["Ba", "1a", 0, 0, 0], ["Sr", "1b", 0.5, 0.5, 0.3752], ["Br", "1a", 0, 0, 0.5352], ["Br", "1b", 0.5, 0.5, 0.8321], ["F", "2c", 0.5, 0, 0.2012]], "relaxed_in": "r²SCAN", "starting_structure": "a calculated one from the Open Quantum Materials Database"}, "ground_state": {"method": "r²SCAN", "program": "dft", "energy_above_hull_meV_per_atom": 14, "magnetic_order": "none"}, "notes_on_the_results": {"notes": ["Two bands meet at the valence top, to within 5 meV."]}, "run_times": {"this_property": ["r²SCAN single point with band energies, 5 runs (6 atoms, 64 k-points): from 5 s (bands at 1 k-point) to 16 s (bands at 141 k-points) on 4 vCPUs (Intel Xeon), summing to 50 s.", "r²SCAN single point with band energies, 2 runs (6 atoms, 64 k-points, bands at 320 k-points): 9 s each on 16 vCPUs (Intel Xeon).", "BoltzTraP2, band interpolation and Boltzmann transport (6 atoms, 5 bands, 358 irreducible k-points): 21 s on 4 vCPUs (Intel Xeon).", "Together these used 9.5 vCPU-minutes."]}}